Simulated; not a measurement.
{"formula": "Ca3CdON2", "space_group": "P4/mmm", "property": "spin–orbit splittings at the band edges", "method": {"name": "r²SCAN with spin–orbit coupling", "program": "dft", "known_error": "In our tests on 11 semiconductors with no atom heavier than tellurium, r²SCAN's split-off energies were typically 5% under the measured ones (in Carrier and Wei, arXiv:cond-mat/0403409), while its gaps are usually too narrow, and its spin splittings have had only one test against measurement (Sakano et al., arXiv:1205.3005)."}, "notes": ["The bands, and so the gap, were made self-consistent with spin–orbit coupling, with no atom moved.", "The crystal has an inversion, which with time reversal keeps every level twofold, so no band's spins are split."], "caution": "The crystal's structure or ground state is in some doubt; see the notes after the results.", "structure": {"cell": {"a": 3.526, "c": 9.059}, "sites": [["Ca", "1a", 0, 0, 0], ["Ca", "2h", 0.5, 0.5, 0.252], ["Cd", "1b", 0, 0, 0.5], ["O", "1c", 0.5, 0.5, 0], ["N", "2g", 0, 0, 0.2727]], "relaxed_in": "r²SCAN", "starting_structure": "a calculated one, made by putting other elements into a structure from the Materials Project or the Crystallography Open Database and relaxing it with the learned potential PET-OMat"}, "values": {"r²SCAN_gap_without_the_coupling_eV": 0.12, "r²SCAN_gap_with_the_coupling_eV": 0.1, "valence_top_at": "Z", "conduction_bottom_at": "R", "valence_spin_splitting_meV": 0, "valence_spin_splitting_coefficient_α_eV_Å": 0, "conduction_spin_splitting_meV": 0, "conduction_spin_splitting_coefficient_α_eV_Å": 0}, "ground_state": {"method": "r²SCAN", "program": "dft", "energy_above_hull_meV_per_atom": 15, "magnetic_order": "none"}, "notes_on_the_results": {"notes": ["Without the coupling, neither edge is a threefold level that lies clear of the other bands, so no split-off energy is given.", "The remaining notes are on the crystal's structure and ground state.", "In r²SCAN, a gap as narrow as this crystal's is often half the real one, or less."]}, "run_times": {"this_property": ["r²SCAN+SOC single point with band energies (7 atoms, 128 k-points, with a search for the band edges over many further k-points): 13 s on 16 vCPUs (Intel Xeon)."]}}